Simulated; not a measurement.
{"formula": "Na2NiGaF7", "space_group": "Imma", "property": "relaxed structure and formation energy", "method": {"name": "r²SCAN+U (U = 2.4 eV on Ni)", "program": "dft", "known_error": "On oxides and halides with a U in our tests, it missed measured formation enthalpies by 0.03 eV per atom and volumes by 1% on average. Its competing phases and elements may have used any of our builds. Put on one zero, their energies agreed within 0.13 meV per atom in nine of ten, but about one magnetic run in fifty ended in another state."}, "notes": ["The hull is built from a list of measured and predicted phases of these elements, in the same method. Most of those were relaxed by a learned potential and then loosely by DFT, which in a few left the potential's cell as it was.", "The energies of the metals with a U, and of O₂, F₂ and Cl₂, each have a shift that is fitted to measured formation enthalpies.", "In our tests on fluorides of Cr and Co, the method favoured the metal's higher valence by about 0.2 eV per metal atom, which bears on the energy above the hull.", "A label such as Na1 counts that element's sites, in the structure's order.", "The formation energy is relative to bcc Na, Ni's fitted energy, α-Ga and F₂'s fitted energy.", "Our list of phases has no other structure of this formula, so none was compared.", "In our tests on five chlorides and bromides, the gap in r²SCAN with a U was up to 1.5 eV too narrow. We have tested no fluoride, whose gap may be several eV too narrow.", "r²SCAN+U can choose the wrong magnetic order, or give one to a crystal that really has none."], "caution": "Some of these results are doubtful; see the notes after them.", "structure": {"cell": {"a": 7.131, "b": 10.194, "c": 7.409}, "sites": [["Na", "4a", 0, 0, 0], ["Na", "4c", 0.25, 0.25, 0.25], ["Ni", "4d", 0.25, 0.25, 0.75], ["Ga", "4b", 0, 0, 0.5], ["F", "4e", 0, 0.25, 0.8609], ["F", "8h", 0, 0.0881, 0.2721], ["F", "16j", 0.196, 0.115, 0.563]], "relaxed_in": "r²SCAN+U (U = 2.4 eV on Ni)", "before_relaxation": {"source": "a calculated one from the Materials Project", "space_group": "Imma", "cell": {"a": 7.232, "b": 10.35, "c": 7.522}, "sites": [["Na", "4a", 0, 0, 0], ["Na", "4c", 0.25, 0.25, 0.25], ["Ni", "4d", 0.25, 0.25, 0.75], ["Ga", "4b", 0, 0, 0.5], ["F", "4e", 0, 0.25, 0.8591], ["F", "8h", 0, 0.0887, 0.2725], ["F", "16j", 0.1966, 0.1152, 0.5634]]}}, "values": {"formation_energy_eV_per_atom": -2.824, "energy_above_hull_meV_per_atom": 3, "band_gap_eV": 4.9, "gap_is_direct": true, "least_direct_gap_eV": 4.9, "density_g_per_cm3": 3.79, "volume_Å3_per_atom": 12.24, "magnetic_order": "antiferromagnetic", "kind_of_order_is_decided_in_this_method": true, "net_moment_μB_per_formula_unit": 0.0, "dimensions_of_bonding": 3, "is_polar": false, "nearest_neighbours_Å": {"Ga–F": 1.88, "Ni–F": 1.96, "Na–F": 2.21}, "neighbours": {"Na1": "8 F (2 at 2.21, 4 at 2.51 and 2 at 2.75 Å, the nearest two 180° apart) [NaF₈ hexagonal bipyramid]", "Na2": "8 F (4 at 2.44 and 4 at 2.72 Å)", "Ni": "6 F (2 at 1.96 and 4 at 1.99 Å) [NiF₆ octahedron, angles 83 to 97°]", "Ga": "6 F (4 at 1.88 and 2 at 1.91 Å) [GaF₆ octahedron, angles 84 to 96°]", "F1": "2 Ni at 1.96 Å (130° apart) and 2 Na at 2.75 Å", "F2": "1 Ga at 1.91 Å and 3 Na (1 at 2.21 and 2 at 2.44 Å)", "F3": "1 Ga at 1.88 Å, 1 Ni at 1.99 Å (Ga–F–Ni 138°) and 2 Na at 2.51 and 2.72 Å"}, "shortest_distances_of_other_pairs_Å": {"Na–Na": 3.57, "Na–Ga": 3.57, "Ni–Ni": 3.57, "Na–Ni": 3.62, "Ni–Ga": 3.62}, "lowest_mixture_of_other_formulas": [{"formula": "Na3GaF6", "space_group": "P2_1/c", "share_of_atoms": 0.455, "formation_energy_eV_per_atom": -3.037, "structure_is_by_analogy": true}, {"formula": "NiF2", "space_group": "P4_2/mnm", "share_of_atoms": 0.273, "formation_energy_eV_per_atom": -2.309, "structure_is_from": "the Materials Project"}, {"formula": "NaGaF4", "space_group": "Pbcn", "share_of_atoms": 0.273, "formation_energy_eV_per_atom": -2.993, "structure_is_by_analogy": true}], "energy_above_that_mixture_meV_per_atom": 3}, "notes_on_the_results": {"notes": ["A learned potential took the relaxation's first steps, and DFT finished it. Its relaxation looked for no distortion of lower symmetry, except any that an order of spins or orbitals brings. A separate calculation of its harmonic phonons, in the same method, gave an imaginary mode. That may mean that the crystal would distort at 0 K, but in a metal or a magnet it can also be only an error of that calculation. These values are for the structure as given.", "Through its 8 F, Na1 shares edges with 4 Na, 4 Ni and 2 Ga, and corners with 2 Na and 2 Ga. Through its 8 F, Na2 shares edges with 6 Na, 2 Ni and 4 Ga. Through its 6 F, Ni shares edges with 6 Na, and corners with 2 Ni (Ni–F–Ni 130°) and 4 Ga. Through its 6 F, Ga shares edges with 6 Na, and corners with 2 Na and 4 Ni.", "The relaxed crystal is itself among the listed phases, one from the Materials Project, and the Materials Project or the COD lists a sample in its space group.", "Occupations of the d shells' natural orbitals, out of 1 for each spin, with U = 2.4 eV on Ni: Ni, majority 1.00 × 5 and minority 1.00 × 3, 0.11, 0.09.", "The band gap is direct, at Γ."]}, "run_times": {"relaxation_and_ground_state": ["r²SCAN+U single point, 6 runs (22 atoms): from 14 s (45 k-points, light settings) to 19 s (45 k-points, spin-polarised) on 4 vCPUs (AMD EPYC), summing to 93 s.", "r²SCAN+U single point, 9 runs (spin-polarised): from 9 s (22 atoms, 45 k-points, light settings) to 22 s (44 atoms, 32 k-points, light settings) on 16 vCPUs (AMD EPYC), summing to 2.3 min.", "r²SCAN+U relaxation (22 atoms, 45 k-points, spin-polarised, 6 steps): 14 s on 16 vCPUs (AMD EPYC).", "r²SCAN+U single point with band energies, 2 runs (22 atoms, 144 k-points, spin-polarised): 14 s (bands at 5 k-points) and 28 s (bands at 76 k-points) on 16 vCPUs (AMD EPYC).", "Together these used 58 vCPU-minutes."]}}